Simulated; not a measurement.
{"property": "adsorption energy beyond DFT", "adsorbate": "AlCl3", "adsorbate_name": "aluminium trichloride", "adsorbate_formula": "AlCl3", "surface": "bare NiSi(010), in the setting Pnma, whose b is the shortest axis", "series": ["Adsorption of the methylaluminium chlorides on bare NiSi(010), in the setting Pnma, whose b is the shortest axis, changing the number of Cl", "Adsorption of compounds of Al on bare NiSi(010), in the setting Pnma, whose b is the shortest axis, changing the ligands", "Adsorption of the compounds MCl3 on bare NiSi(010), in the setting Pnma, whose b is the shortest axis, changing the central atom M", "Adsorption of AlCl3 on bare silicides and aluminides, changing the compound"], "definition": "The energy of the slab with one adsorbate, less those of the relaxed clean slab and the free adsorbate, so that a negative one means binding. It has no zero-point, thermal or spin–orbit term.", "slab": "The slab was cut from the bulk crystal, with 5 atomic layers. The lowest 2 are held at the bulk's places. Its cell has 40 Ni and 40 Si, and one adsorbate on one side, which is 0.89 per nm².", "structures": "A value beyond DFT is from single points on r²SCAN+rVV10's lattice and structures, and not at its own minimum. The structure with the adsorbate is the lowest found in which it stays whole, from poses that learned potentials proposed. 1 of its Cl is bonded to 1 Ni of the surface; its Al is bonded to 1 Si of the surface; 1 of its Cl is bonded to 1 Si of the surface.", "methods": {"RPA": "Exact exchange and the RPA's correlation on PBEsol's orbitals, with PAW, cutoffs of 570 eV for the orbitals and 200 eV for the response, and the DFT code's own corrections for that cutoff and for the mesh. It takes the whole slab, without spin, in a cell 24 Å high, with a shifted 2×2 mesh, and the free adsorbate in a box. The slab has Fermi–Dirac smearing of 0.1 eV.", "the functionals": "Plane-wave PAW DFT, with a dipole correction and Gaussian smearing of 0.2 eV, extrapolated to none. r²SCAN+rVV10 relaxed the slabs at a cutoff of 570 eV with a shifted 2×2 mesh, and their energies are single points with a shifted 3×3 mesh. rev-vdW-DF2 and vdW-DF2 each relaxed the lowest structure and its references again, with no search of its own (so a looser form may be lower in it) and with the slab scaled to its own lattice, at 510 eV (570 for vdW-DF2). The free adsorbate is in a box, at Γ with 0.01 eV of smearing. The DFT code's cutoffs are the middle of a smooth edge, and its single points have its search for lower electronic states. The slab's runs have no spin."}, "known_errors": {"beyond DFT": "This sort of face and adsorbate is unchecked against measurements. In tests of convergence alone, a finer mesh or a higher response cutoff moved the RPA by 0.01 eV (1%) on average.", "the functionals": "This sort of face wasn't checked against measurements. On others r²SCAN+rVV10 mostly bound small adsorbates too strongly, with mean errors of 23% for atoms, radicals and CO on bare metals, 31% for other molecules there and 41% on bare conducting compounds. Against the RPA on its own structures, on Cu, Ru, Mo and TiN, r²SCAN+rVV10 bound molecules more strongly by 0.42 eV on average (44%, in 38 cases), and atoms and radicals by 0.45 eV (12%, in 17). rev-vdW-DF2 did so by 21% and 13%. In 70 random cases, two searches that were at least as thorough as this one differed by over 0.05 eV in five (by up to 1.2 eV, or about 50%), and in a sixth only one of them found a minimum with the molecule whole. So a lower structure is missed in a few per cent or more. In 25 cases, 1.3 to 2 times the area moved the energy by 0.02 eV on average (1%), and 0.19 at most. On ten metallic faces two more held layers moved CO's and O's energies by 0.06 eV on average (2%), and by 0.13 at most."}, "notes": ["This five-layer slab takes a (1×2) distortion of up to 0.5 Å, which is calculated and not a measured one, and an adsorbate can change it.", "The energies count from a single molecule, but its vapour can be largely dimers or larger clusters, from which it would bind less strongly.", "The energies here count from a higher, metastable form."], "doubts": ["Some of these results are doubtful; see the notes after them."], "adsorption_energy_eV": {"RPA": -1.82, "r²SCAN+rVV10": -2.25, "rev-vdW-DF2": -1.96, "vdW-DF2": -1.19}, "agreement": "All the methods agree on the sign.", "structure": {"about": "In Å, from the slab's nearest atom, with z along the outward normal.", "cell_ang": [[10.179, 0.0, 0.0], [0.0, 11.095, 0.0], [0.0, 0.0, 28.0]], "adsorbate": ["Al -1.85 1.43 2.25", "Cl 0.40 0.95 2.05", "Cl -2.11 2.32 4.13", "Cl -2.48 -0.69 2.29"], "nearest_atoms_of_the_slab": ["Si 0.00 0.00 0.00", "Ni -1.73 -1.46 0.17", "Si -2.52 2.64 0.21", "Ni -4.23 -2.20 -0.12", "Si 2.54 2.79 -0.11", "Si -5.09 0.00 -0.04", "Ni 0.95 1.68 -1.44", "Ni -1.57 1.07 -1.40", "Si -3.13 -0.59 -1.42", "Si -2.44 -3.72 -0.04", "Ni 0.88 -2.17 -0.13", "Ni 0.81 4.17 -0.06"]}, "notes_on_the_results": {"doubts": ["In rev-vdW-DF2 an atom of the slab far from the adsorbate moved by 0.5 Å, so that value may depend on the size of the cell, and compare two forms of the slab."]}, "run_times": ["the RPA on PBEsol's orbitals, in the DFT code, 2 runs (80 to 84 atoms): 229 to 239 s each on one H200.", "the RPA on PBEsol's orbitals, for the free adsorbate, in the DFT code (4 atoms): 21 s on one H100."]}